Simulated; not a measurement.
{"formula": "K3Nb2AsSe11", "space_group": "Cc", "property": "the band gap in LAK, TASK, mTASK or HLE17, semilocal stand-ins for a hybrid", "method": {"name": "a meta-GGA made for gaps, starting from the crystal as relaxed in r²SCAN+rVV10", "program": "VASP 6.6.1", "settings": {"functional": "mTASK"}, "run_in": "mTASK", "in_general": "Each meta-GGA is self-consistent on the ground state's structure and magnetic order, without spin–orbit coupling. Against measured gaps, our mean signed errors for s–p semiconductors and for insulators over 4.5 eV were: TASK +0.1 and −0.5 eV, mTASK +0.4 and +0.5, LAK −0.2 and −2.4, HLE17 −0.3 and −1.7, and r²SCAN −0.6 and −2.5. All were low for oxides with empty d shells, and TASK averaged −0.7 in oxides and fluorides. VASP gives the levels, and our own scripts find the band edges. Any check in GPAW calls Libxc through a wrapper of our own for LAK and HLE17, and makes some of its PAW files afresh."}, "values": {"band_gap_in_mTASK_in_eV": 1.92, "excess_of_the_least_direct_gap_over_the_band_gap_in_mTASK_in_eV": 0.02}, "structure": {"cell": {"a": 14.928, "b": 12.868, "c": 9.944, "beta": 100.68}, "sites": [["K", "4a", 0, 0.0687, 0], ["K", "4a", 0.1174, 0.4192, 0.7527], ["K", "4a", 0.2453, 0.0758, 0.6643], ["Nb", "4a", 0.1996, 0.2265, 0.2715], ["Nb", "4a", 0.3851, 0.2927, 0.0865], ["As", "4a", 0.4619, 0.1501, 0.8164], ["Se", "4a", 0.0391, 0.1704, 0.6717], ["Se", "4a", 0.0881, 0.3115, 0.0707], ["Se", "4a", 0.1184, 0.3494, 0.4265], ["Se", "4a", 0.127, 0.0751, 0.3305], ["Se", "4a", 0.2031, 0.2017, 0.0107], ["Se", "4a", 0.2995, 0.4658, 0.0251], ["Se", "4a", 0.3088, 0.4064, 0.2503], ["Se", "4a", 0.3334, 0.2465, 0.4824], ["Se", "4a", 0.3695, 0.1548, 0.293], ["Se", "4a", 0.393, 0.3168, 0.8251], ["Se", "4a", 0.3957, 0.0916, 0.0096]], "relaxed_in": "r²SCAN+rVV10", "starting_structure": "a measured one from the Crystallography Open Database"}, "notes_on_the_results": {"notes": ["Band gap in mTASK, by VASP, on the structure that r²SCAN+rVV10 gave: 1.92 eV, indirect, from a point near k = (0.41, 0.05, 0.32) to a point near k = (0.79, 0.03, −0.57). At their nearest, the two edges' k-points lie 0.19 Å⁻¹ apart. The least direct gap is 1.94 eV, at a point near k = (0.47, 0.02, 0.37). Here k is in the reciprocal axes of the conventional cell.", "Band gap in r²SCAN+rVV10 itself, by our DFT code in the ground state: 1.42 eV, indirect, from a point near k = (0, 0.6, 0) to a point near k = (0.85, 0, −0.54)."]}, "run_times": {"this_calculation": ["VASP, mTASK ground state and band-edge search (34 atoms, 12 k-points): 43 min on 16 vCPUs (AMD EPYC)."]}}